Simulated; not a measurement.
{"formula": "CaMg2Pd9", "space_group": "P4/mmm", "property": "Bader charges", "method": {"name": "r²SCAN, with Bader's analysis of the density", "program": "our DFT code", "known_error": "In our tests on over 100 crystals, our DFT code's and VASP's mean charges of an element differed by 0.01 e in the median, and by about 0.3 e at most, in perchlorates, where our DFT code's match a calculation with all the electrons."}, "notes": ["Sites are numbered by element in the order of the structure's list, and are given only where an element's atoms differ by 0.05 e or more.", "A Bader charge is not an oxidation state: in a salt it's usually smaller, and in an alloy it also counts how the atoms share the space.", "Our own script averages the atoms' charges, and gives any maximum of the density on a bond between two like atoms of a non-metal or metalloid to those atoms.", "Electrons between the atoms, as in an electride, count as an atom's unless the density has a maximum there."], "values": {"mean_charges_e": {"Ca": 1.33, "Mg": 1.62, "Pd": -0.51}, "charges_of_unlike_sites_e": {"Pd1": -0.49, "Pd2": -0.56, "Pd3": -0.49, "Pd4": -0.5}, "mean_basin_volumes_Å3": {"Ca": 11.2, "Mg": 5.4, "Pd": 18.7}}, "structure": {"cell": {"a": 3.993, "c": 11.907}, "sites": [["Ca", "1a", 0, 0, 0], ["Mg", "2g", 0, 0, 0.3389], ["Pd", "1c", 0.5, 0.5, 0], ["Pd", "2e", 0, 0.5, 0.5], ["Pd", "2h", 0.5, 0.5, 0.3388], ["Pd", "4i", 0, 0.5, 0.1787]], "relaxed_in": "r²SCAN", "starting_structure": "a calculated one from the Alexandria database"}, "ground_state": {"method": "r²SCAN", "program": "our DFT code", "energy_above_hull_meV_per_atom": 27, "magnetic_order": "none"}, "run_times": {"this_property": ["Our DFT code, r²SCAN single point with Bader charges (12 atoms, 486 k-points): 35 s on 4 vCPUs (Intel Xeon)."]}}